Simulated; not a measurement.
{"formula": "Y2Ru2Si2B", "space_group": "C2/m", "property": "orbital make-up of the electronic states", "method": {"name": "r²SCAN, with Löwdin's projections of the states", "program": "our DFT code", "known_error": "In our tests on 61 crystals, our DFT code and VASP agreed within 0.05 eV on a centre and 1 point on a share nine times in ten, but another choice of orbitals often changes a share by 10 to 60% of itself, and typically moves a centre by 0.1 eV, or by 0.3 for an early metal's d and 0.7 for a metal's p."}, "notes": ["Our DFT code projects the states on free atoms' orbitals, made orthogonal by Löwdin's method, and our own script averages over energy, so counts and shares are approximate.", "A shell's centre is the mean energy of the middle 80% of its filled states, over all its element's atoms, and its marks are the means around their 10% and 90% points. Its count includes its share of the bonds, so a formally empty shell has one too.", "Energies are from the Fermi level, and states are counted down to −12 eV, or −17 for Y 4d, Si 3p and B 2p. A shell may have gaps between its marks, so its centre is a mean and needn't be a level. Weight in a distant band can pull a mark far out, and the centre too.", "Densities of states are of both spins, and are converged to about 5%, except beside narrow peaks and in dips. Those at the Fermi level are averaged over about 0.1 eV, so beside a steep edge they take in its tail.", "The rest of the states lies in shells that aren't named, such as most elements' outer s, or in no orbital, as between the atoms. Most metals' empty p shells aren't projected on, so their neighbours' counts and shares take in part of that weight.", "The d shell of Y is wide enough to take in part of the neighbours' states, so its weight in the filled states and at the Fermi level can be too high."], "structure": {"cell": {"a": 10.787, "b": 4.142, "c": 6.928, "beta": 128.83}, "sites": [["Y", "4i", 0.4358, 0, 0.1731], ["Ru", "4i", 0.2123, 0, 0.3172], ["Si", "4i", 0.1558, 0, 0.6009], ["B", "2a", 0, 0, 0]], "relaxed_in": "r²SCAN", "starting_structure": "a calculated one from the Alexandria database"}, "values": {"filled_shells": {"Y 4d": {"electrons_per_atom": 2.0, "centre_eV": -2.61, "lower_mark_eV": -7.2, "upper_mark_eV": -0.4}, "Ru 4d": {"electrons_per_atom": 7.4, "centre_eV": -2.97, "lower_mark_eV": -5.3, "upper_mark_eV": -1.1}, "Si 3p": {"electrons_per_atom": 2.8, "centre_eV": -3.29, "lower_mark_eV": -5.5, "upper_mark_eV": -1.1}, "B 2p": {"electrons_per_atom": 2.3, "centre_eV": -3.11, "lower_mark_eV": -4.7, "upper_mark_eV": -1.1}}, "states_at_the_fermi_level_per_eV_per_atom": 0.35, "mean_states_per_eV_per_atom_in_ranges_from_the_fermi_level": {"−1.5 to 0 eV": 0.53, "−0.3 to 0 eV": 0.38, "0 to 0.3 eV": 0.36, "0 to 1.5 eV": 0.42}, "shares_at_the_fermi_level_percent": {"Y 4d": 43, "Ru 4d": 29, "Si 3p": 11, "B 2p": 7, "the rest": 11}, "states_at_the_fermi_level_per_eV_per_atom_of_its_element": {"Y 4d": 0.53, "Ru 4d": 0.35, "Si 3p": 0.14, "B 2p": 0.16}}, "ground_state": {"method": "r²SCAN", "program": "our DFT code", "energy_above_hull_meV_per_atom": 0, "magnetic_order": "none"}, "notes_on_the_results": {"notes": ["Within 1.5 eV of the Fermi level the density of states, per eV and atom and averaged over about 0.1 eV, is highest (0.89) at −1.45 eV. Within 1.5 eV of the Fermi level it is lowest (0.27) at +0.80 eV."]}, "run_times": {"this_property": ["Our DFT code, r²SCAN single point with density of states (7 atoms, 10×10×10 k-mesh, 19×19×19 k-mesh for the density of states): 41 s on 16 vCPUs (AMD EPYC)."]}}